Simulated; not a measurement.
{"series": "Wet etching of GeF₃–NHGe(OH)₃, with 3 further water molecules", "what_changes": "the etchant", "about": "These values are gathered from the members' own records, and the series may have further members that aren't given here. A pair of members is compared in the methods that have both. The methods disagree on it if two put it in opposite orders, each by more than any stated margin, and it's otherwise too close to tell if one is within that margin. Signs are counted likewise. A percentage is null where the mean size is within the margin. Agreement between methods doesn't show that they're right.", "quantities": [{"quantity": "the free-energy barrier at 25 °C, in kJ/mol, as the largest rise from the separate reactants, their complex or an intermediate", "methods_and_checks": ["Each cluster is a free molecule, whose name gives the bond that breaks after a dash, or as atoms 1 and 2 of its SMILES, and one step's rate isn't a film's etch rate. The functionals' values are def2-TZVPD single points by PySCF 2.15.1, in SMD water unless another continuum is named, on B3LYP-D4's structures, which a learned potential proposed, and with B3LYP-D4's vibrations. Any CCSD(T) is Psi4 1.11's DLPNO, with MP2's correction to the basis limit and ωB97M-V's solvation. The separate reactants are the cluster alone, and the etchant with its waters, each at 1 mol/L but for water, which is pure. Every method's barrier is along the path whose top is the lowest found by ωB97M-V, though it may start from a minimum beside that path, and every method's highest free energy is on that same path, which needn't be the lowest by the other methods. These calculations missed their check against measurements. ωB97M-V's barriers are 13 kJ/mol (17%) off on average for molecules in water, and order 49 of 53 clearly different pairs rightly, but its differences are about as far off as the measured ones are large. Against films' etch rates it's 27 kJ/mol (30%) off for Si, Ge and their compounds, and 44 (54%) too low for metals' oxides. It orders only 24 of 35 clear pairs of films rightly, and wrongly makes nitride faster than silica in dilute HF, and Ge slower than Si in H₂O₂.", {"for": ["OH⁻", "H₃O⁺ (hydrolysis)"], "about": "Water's own path also runs in such a bath, so a barrier above water's doesn't mean that this etchant slows the step."}, {"for": ["H₃O⁺ (hydrolysis)"], "about": "H₃O⁺ has to stay beside the bond, and one of its own few waters attacks, so its barrier is probably higher than in a bath. "}, {"for": ["HF with H₃O⁺", "HCl"], "about": "The etchant's parts start together, and the cost of bringing them together from a dilute bath is left out."}], "members": [{"member": "water", "note": "Associative.", "ωB97M-V": 42.4, "PBE0-D3(BJ)": 40.1, "r²SCAN-D4": 43.4, "LC-ωPBE-D3(BJ)": 44.4, "ωB97M-V in C-PCM": 29.4}, {"member": "OH⁻", "note": "Associative.", "ωB97M-V": 44.5, "PBE0-D3(BJ)": 37.4, "r²SCAN-D4": 28.0, "LC-ωPBE-D3(BJ)": 41.7, "ωB97M-V in C-PCM": 43.0}, {"member": "H₃O⁺ (hydrolysis)", "note": "Associative.", "ωB97M-V": 54.9, "PBE0-D3(BJ)": 49.9, "r²SCAN-D4": 56.7, "LC-ωPBE-D3(BJ)": 55.2, "ωB97M-V in C-PCM": 54.6}, {"member": "HF", "note": "Associative.", "ωB97M-V": 57.0, "PBE0-D3(BJ)": 51.3, "r²SCAN-D4": 54.5, "LC-ωPBE-D3(BJ)": 56.5, "ωB97M-V in C-PCM": 50.3}, {"member": "F⁻", "note": "Associative.", "ωB97M-V": 48.9, "PBE0-D3(BJ)": 47.1, "r²SCAN-D4": 49.8, "LC-ωPBE-D3(BJ)": 51.8, "ωB97M-V in C-PCM": 46.8}, {"member": "HF₂⁻", "note": "Associative.", "ωB97M-V": 48.1, "PBE0-D3(BJ)": 48.1, "r²SCAN-D4": 53.7, "LC-ωPBE-D3(BJ)": 51.0, "ωB97M-V in C-PCM": 40.0}, {"member": "HF with H₃O⁺", "note": "Associative. Its zero leaves out the coming together of HF and H₃O⁺ from a dilute bath, whose free energy is +21 kJ/mol by ωB97M-V at 1 mol/L, from three waters round each. Its record lists a doubt.", "ωB97M-V": 50.9, "PBE0-D3(BJ)": 43.3, "r²SCAN-D4": 47.2, "LC-ωPBE-D3(BJ)": 48.1, "ωB97M-V in C-PCM": 42.9}, {"member": "H₃PO₄", "note": "Associative.", "ωB97M-V": 61.2, "PBE0-D3(BJ)": 62.4, "r²SCAN-D4": 66.3, "LC-ωPBE-D3(BJ)": 64.8, "ωB97M-V in C-PCM": 64.9}, {"member": "HCl", "note": "Associative. Its zero leaves out the coming together of Cl⁻ and H₃O⁺ from a dilute bath, whose free energy is +22 kJ/mol by ωB97M-V at 1 mol/L, from three waters round each. Its record lists a doubt.", "ωB97M-V": 52.0, "PBE0-D3(BJ)": 45.8, "r²SCAN-D4": 47.1, "LC-ωPBE-D3(BJ)": 51.5, "ωB97M-V in C-PCM": 53.3}, {"member": "H₂O₂, keeping its O–O bond", "note": "Associative. Its record lists a doubt.", "ωB97M-V": 52.9, "PBE0-D3(BJ)": 51.9, "r²SCAN-D4": 49.5, "LC-ωPBE-D3(BJ)": 55.0, "ωB97M-V in C-PCM": 51.1}], "agreement": {"margin": 4.0, "all methods": {"on_each_member's_sign": {"agree": 10, "disagree": 0}, "on_each_pair's_order": {"agree": 19, "disagree": 3, "too_close_to_tell": 23}}, "PBE0-D3(BJ) against ωB97M-V": {"on_each_member's_sign": {"agree": 10, "disagree": 0}, "on_each_pair's_order": {"agree": 24, "disagree": 0, "too_close_to_tell": 21}, "mean_difference": -3.55, "mean_absolute_difference_as_percent_of_the_mean_size": 7.4, "mean_absolute_difference_in_changes_between_members_as_percent_of_their_mean_size": 55.7}, "r²SCAN-D4 against ωB97M-V": {"on_each_member's_sign": {"agree": 10, "disagree": 0}, "on_each_pair's_order": {"agree": 25, "disagree": 1, "too_close_to_tell": 19}, "mean_difference": -1.66, "mean_absolute_difference_as_percent_of_the_mean_size": 8.9, "mean_absolute_difference_in_changes_between_members_as_percent_of_their_mean_size": 103.0}, "LC-ωPBE-D3(BJ) against ωB97M-V": {"on_each_member's_sign": {"agree": 10, "disagree": 0}, "on_each_pair's_order": {"agree": 26, "disagree": 0, "too_close_to_tell": 19}, "mean_difference": 0.72, "mean_absolute_difference_as_percent_of_the_mean_size": 4.0, "mean_absolute_difference_in_changes_between_members_as_percent_of_their_mean_size": 40.8}, "ωB97M-V in C-PCM against ωB97M-V": {"on_each_member's_sign": {"agree": 10, "disagree": 0}, "on_each_pair's_order": {"agree": 25, "disagree": 0, "too_close_to_tell": 20}, "mean_difference": -3.65, "mean_absolute_difference_as_percent_of_the_mean_size": 9.1, "mean_absolute_difference_in_changes_between_members_as_percent_of_their_mean_size": 89.0}}}, {"quantity": "the path's highest free energy above the separate reactants at 25 °C, in kJ/mol", "methods_and_checks": ["Each cluster is a free molecule, whose name gives the bond that breaks after a dash, or as atoms 1 and 2 of its SMILES, and one step's rate isn't a film's etch rate. The functionals' values are def2-TZVPD single points by PySCF 2.15.1, in SMD water unless another continuum is named, on B3LYP-D4's structures, which a learned potential proposed, and with B3LYP-D4's vibrations. Any CCSD(T) is Psi4 1.11's DLPNO, with MP2's correction to the basis limit and ωB97M-V's solvation. The separate reactants are the cluster alone, and the etchant with its waters, each at 1 mol/L but for water, which is pure. Every method's barrier is along the path whose top is the lowest found by ωB97M-V, though it may start from a minimum beside that path, and every method's highest free energy is on that same path, which needn't be the lowest by the other methods. These calculations missed their check against measurements. ωB97M-V's barriers are 13 kJ/mol (17%) off on average for molecules in water, and order 49 of 53 clearly different pairs rightly, but its differences are about as far off as the measured ones are large. Against films' etch rates it's 27 kJ/mol (30%) off for Si, Ge and their compounds, and 44 (54%) too low for metals' oxides. It orders only 24 of 35 clear pairs of films rightly, and wrongly makes nitride faster than silica in dilute HF, and Ge slower than Si in H₂O₂.", {"for": ["OH⁻", "H₃O⁺ (hydrolysis)"], "about": "Water's own path also runs in such a bath, so a barrier above water's doesn't mean that this etchant slows the step."}, {"for": ["H₃O⁺ (hydrolysis)"], "about": "H₃O⁺ has to stay beside the bond, and one of its own few waters attacks, so its barrier is probably higher than in a bath. "}, {"for": ["HF with H₃O⁺", "HCl"], "about": "The etchant's parts start together, and the cost of bringing them together from a dilute bath is left out."}], "members": [{"member": "water", "ωB97M-V": 16.5, "PBE0-D3(BJ)": 12.9, "r²SCAN-D4": 10.1, "LC-ωPBE-D3(BJ)": 18.0, "ωB97M-V in C-PCM": 22.0}, {"member": "OH⁻", "ωB97M-V": -3.1, "PBE0-D3(BJ)": -2.1, "r²SCAN-D4": -8.1, "LC-ωPBE-D3(BJ)": 5.6, "ωB97M-V in C-PCM": -14.2}, {"member": "H₃O⁺ (hydrolysis)", "ωB97M-V": 33.2, "PBE0-D3(BJ)": 26.9, "r²SCAN-D4": 27.4, "LC-ωPBE-D3(BJ)": 34.5, "ωB97M-V in C-PCM": 54.6}, {"member": "HF", "ωB97M-V": 27.1, "PBE0-D3(BJ)": 24.2, "r²SCAN-D4": 18.6, "LC-ωPBE-D3(BJ)": 29.3, "ωB97M-V in C-PCM": 29.0}, {"member": "F⁻", "ωB97M-V": 18.1, "PBE0-D3(BJ)": 15.1, "r²SCAN-D4": 8.4, "LC-ωPBE-D3(BJ)": 22.2, "ωB97M-V in C-PCM": 13.0}, {"member": "HF₂⁻", "ωB97M-V": 22.6, "PBE0-D3(BJ)": 20.4, "r²SCAN-D4": 10.7, "LC-ωPBE-D3(BJ)": 31.2, "ωB97M-V in C-PCM": 18.9}, {"member": "HF with H₃O⁺", "ωB97M-V": 30.5, "PBE0-D3(BJ)": 26.1, "r²SCAN-D4": 29.7, "LC-ωPBE-D3(BJ)": 34.5, "ωB97M-V in C-PCM": 42.9}, {"member": "H₃PO₄", "ωB97M-V": 23.0, "PBE0-D3(BJ)": 18.4, "r²SCAN-D4": 17.2, "LC-ωPBE-D3(BJ)": 22.9, "ωB97M-V in C-PCM": 34.9}, {"member": "HCl", "ωB97M-V": 18.1, "PBE0-D3(BJ)": 16.7, "r²SCAN-D4": 15.2, "LC-ωPBE-D3(BJ)": 22.4, "ωB97M-V in C-PCM": 28.0}, {"member": "H₂O₂, keeping its O–O bond", "ωB97M-V": 31.1, "PBE0-D3(BJ)": 28.9, "r²SCAN-D4": 24.4, "LC-ωPBE-D3(BJ)": 36.7}]}, {"quantity": "the free energy of the whole reaction with the neutral reagent, between separate molecules with no explicit water at 25 °C, in kJ/mol", "methods_and_checks": ["Each cluster is a free molecule, whose name gives the bond that breaks after a dash, or as atoms 1 and 2 of its SMILES, and one step's rate isn't a film's etch rate. The functionals' values are def2-TZVPD single points by PySCF 2.15.1, in SMD water unless another continuum is named, on B3LYP-D4's structures, which a learned potential proposed, and with B3LYP-D4's vibrations. Any CCSD(T) is Psi4 1.11's DLPNO, with MP2's correction to the basis limit and ωB97M-V's solvation. The separate reactants are the cluster alone, and the etchant with its waters, each at 1 mol/L but for water, which is pure.", "Against eight measured equilibria, ωB97M-V's net reactions are 28 kJ/mol (109%) too favourable for the four in which HF replaces a borate's OH, and 6 (47%) off on average for the rest.", {"for": ["HF"], "about": "Against the NBS tables (Wagman et al., J. Phys. Chem. Ref. Data 11, Suppl. 2, 1982), ωB97M-V in SMD hydrates a lone HF 14 kJ/mol (43%) too weakly, and a water 4 kJ/mol (16%) too strongly, which by itself makes the side with HF too high."}], "members": [{"member": "water", "ωB97M-V": -6.6, "PBE0-D3(BJ)": -5.9, "r²SCAN-D4": -9.8, "LC-ωPBE-D3(BJ)": -2.9, "CCSD(T)": -5.9, "ωB97M-V in C-PCM": -6.3}, {"member": "HF", "ωB97M-V": -1.8, "PBE0-D3(BJ)": 0.1, "r²SCAN-D4": -7.6, "LC-ωPBE-D3(BJ)": 2.3, "CCSD(T)": 1.5, "ωB97M-V in C-PCM": 1.9}, {"member": "H₃PO₄", "ωB97M-V": 20.4, "PBE0-D3(BJ)": 21.2, "r²SCAN-D4": 18.0, "LC-ωPBE-D3(BJ)": 22.8, "CCSD(T)": 21.1, "ωB97M-V in C-PCM": 20.8}, {"member": "HCl", "ωB97M-V": -16.1, "PBE0-D3(BJ)": -19.0, "r²SCAN-D4": -19.4, "LC-ωPBE-D3(BJ)": -11.1, "CCSD(T)": -13.5, "ωB97M-V in C-PCM": -14.9}, {"member": "H₂O₂, keeping its O–O bond", "ωB97M-V": 29.6, "PBE0-D3(BJ)": 30.9, "r²SCAN-D4": 22.7, "LC-ωPBE-D3(BJ)": 36.0, "CCSD(T)": 29.0, "ωB97M-V in C-PCM": 28.1}], "agreement": {"margin": 4.0, "all methods": {"on_each_member's_sign": {"agree": 3, "disagree": 0, "too_close_to_tell": 2}, "on_each_pair's_order": {"agree": 9, "disagree": 0, "too_close_to_tell": 1}}, "PBE0-D3(BJ) against ωB97M-V": {"on_each_member's_sign": {"agree": 4, "disagree": 0, "too_close_to_tell": 1}, "on_each_pair's_order": {"agree": 10, "disagree": 0}, "mean_difference": 0.36, "mean_absolute_difference_as_percent_of_the_mean_size": 10.2, "mean_absolute_difference_in_changes_between_members_as_percent_of_their_mean_size": 8.6}, "r²SCAN-D4 against ωB97M-V": {"on_each_member's_sign": {"agree": 4, "disagree": 0, "too_close_to_tell": 1}, "on_each_pair's_order": {"agree": 9, "disagree": 0, "too_close_to_tell": 1}, "mean_difference": -4.32, "mean_absolute_difference_as_percent_of_the_mean_size": 29.0, "mean_absolute_difference_in_changes_between_members_as_percent_of_their_mean_size": 9.8}, "LC-ωPBE-D3(BJ) against ωB97M-V": {"on_each_member's_sign": {"agree": 3, "disagree": 0, "too_close_to_tell": 2}, "on_each_pair's_order": {"agree": 10, "disagree": 0}, "mean_difference": 4.32, "mean_absolute_difference_as_percent_of_the_mean_size": 29.0, "mean_absolute_difference_in_changes_between_members_as_percent_of_their_mean_size": 7.9}, "CCSD(T) against ωB97M-V": {"on_each_member's_sign": {"agree": 4, "disagree": 0, "too_close_to_tell": 1}, "on_each_pair's_order": {"agree": 10, "disagree": 0}, "mean_difference": 1.34, "mean_absolute_difference_as_percent_of_the_mean_size": 10.6, "mean_absolute_difference_in_changes_between_members_as_percent_of_their_mean_size": 8.2}, "ωB97M-V in C-PCM against ωB97M-V": {"on_each_member's_sign": {"agree": 4, "disagree": 0, "too_close_to_tell": 1}, "on_each_pair's_order": {"agree": 10, "disagree": 0}, "mean_difference": 0.82, "mean_absolute_difference_as_percent_of_the_mean_size": 9.5, "mean_absolute_difference_in_changes_between_members_as_percent_of_their_mean_size": 9.5}}}]}